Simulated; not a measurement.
{"formula": "DyVO4", "space_group": "I4_1/amd", "property": "the elastic constants, and the bulk, shear and Young's moduli", "method": {"name": "small strains, starting from the crystal as relaxed in r²SCAN+D3", "program": "our DFT code", "run_in": "r²SCAN+D3", "as_run": ["Our DFT code strained the relaxed crystal, in r²SCAN+D3."], "in_general": "The cell is strained slightly along each independent direction, its atoms are relaxed, and the elastic constants are read from the stresses, in the ground state's own method and magnetic order. The moduli are Hill's means for a dense polycrystal at 0 K. They say how a perfect crystal gives at first, and nothing of when it yields or breaks. Our DFT code, VASP or ABINIT gives the forces and stresses, and our own scripts fit the constants to them. Outside our DFT code they also relax the atoms, and they correct VASP's stress for its cutoff.", "caveats": ["Our PAW files hold the 4f electrons of Dy in the core, as those of a trivalent ion, so its 4f moments and levels are left out unless a method treats that shell by name."]}, "notes": ["Our DFT code strained the relaxed crystal, in r²SCAN+D3."], "caution": "Some of these results are doubtful; see the notes after them.", "structure": {"origin_choice": 2, "cell": {"a": 7.099, "c": 6.257}, "sites": [["Dy", "4a", 0, 0.75, 0.125], ["V", "4b", 0, 0.25, 0.375], ["O", "16h", 0, 0.0656, 0.2006]], "relaxed_in": "r²SCAN+D3", "starting_structure": "a measured one from the Crystallography Open Database"}, "values": {"bulk_modulus_in_GPa": 149, "shear_modulus_in_GPa": 55, "Young's_modulus_in_GPa": 147}, "notes_on_the_results": {"notes": ["Elastic constants in GPa (atoms relaxed under strains of about 1%, x along a and y in the plane of a and b): C₁₁ = 274, C₁₂ = 52.7, C₁₃ = 92.3, C₃₃ = 336, C₄₄ = 50.2, C₆₆ = 17.5.", "A polycrystal, by Hill's mean: bulk modulus 149 GPa, shear modulus 55.0 GPa, Young's modulus 147 GPa, Poisson's ratio 0.34. The crystal is so anisotropic that the mean is only a rough guide, since Reuss's and Voigt's bounds put the shear modulus between 43.2 and 66.7 GPa."]}, "run_times": {"this_calculation": ["Our DFT code, r²SCAN+D3 relaxation in a fixed cell for the elastic constants, 3 runs (12 atoms, 5×5×5 k-mesh): from 8 s (4 steps) to 43 s (6 steps) on 16 vCPUs, summing to 72 s.", "Our DFT code, r²SCAN+D3 relaxation in a fixed cell for the elastic constants (12 atoms, 5×5×5 k-mesh, 4 steps): 22 s on 4 vCPUs (AMD EPYC).", "Together these used 21 vCPU-minutes."]}}